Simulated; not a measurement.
{"formula": "Ca8Au2Zn", "space_group": "Cm", "property": "plasma frequency and Fermi velocity", "method": {"name": "r²SCAN", "program": "The DFT code and BoltzTraP2 26.3.1", "known_error": "In our tests on 28 metals, its plasma frequencies missed the measured ones by 13% in the median and were mostly too high, most of all in the magnets Fe and FeSn, at 1.7 and 2.6 times the measured."}, "notes": ["BoltzTraP2 interpolated the bands from 1328 irreducible k-points. The sums over the Fermi surface are at 300 K, without spin–orbit coupling. The plasma frequency is Drude's, unscreened. All electrons are taken to have one mean free path λ, which isn't calculated. Correlations that make electrons heavier are left out."], "structure": {"cell": {"a": 9.222, "b": 13.401, "c": 6.006, "beta": 105.44}, "sites": [["Ca", "2a", 0, 0, 0], ["Ca", "2a", 0.2636, 0, 0.6179], ["Ca", "4b", 0.1291, 0.2683, 0.8059], ["Ca", "4b", 0.3296, 0.369, 0.3932], ["Ca", "4b", 0.4314, 0.1316, 0.2087], ["Au", "4b", 0.1325, 0.1853, 0.3109], ["Zn", "2a", 0.6319, 0, 0.9323]], "relaxed_in": "r²SCAN", "starting_structure": "a calculated one from the Alexandria database"}, "values": {"plasma_frequency_eV": 2.24, "rms_fermi_velocity_1e5_m_per_s": 3.06, "resistivity_times_mean_free_path_1e-16_ohm_m2": 32.5, "lowest_plasma_frequency_eV": 1.95, "highest_plasma_frequency_eV": 2.5, "resistivity_times_mean_free_path_along_best_axis_1e-16_ohm_m2": 27.7, "resistivity_times_mean_free_path_along_worst_axis_1e-16_ohm_m2": 39.9}, "ground_state": {"method": "r²SCAN", "program": "dft", "energy_above_hull_meV_per_atom": 68, "magnetic_order": "none"}, "notes_on_the_results": {"notes": ["The plasma frequency is 2.50 eV at 11° from a, 2.25 along b and 1.95 at 11° from the normal to the ab plane, with a root mean square of 2.24. On their own k-mesh, these sums have 0.67 states per eV and atom at the Fermi level.", "The resistivity times λ is 27.7 × 10⁻¹⁶ Ω m² at 14° from a, 32.2 along b and 39.9 at 14° from the normal to the ab plane, with a harmonic mean of 32.5."]}, "run_times": {"this_property": ["r²SCAN single point with band energies, 7 runs (11 atoms, 150 k-points): from 19 s (bands at 63 k-points) to 82 s (bands at 1,328 k-points) on 16 vCPUs (AMD EPYC), summing to 5.6 min.", "BoltzTraP2, band interpolation and Boltzmann transport, 4 runs (11 atoms, 9 bands): from 3 s (63 irreducible k-points) to 8 s (1,328 irreducible k-points) on 4 vCPUs (AMD EPYC), summing to 17 s.", "Together these used 91 vCPU-minutes."]}}